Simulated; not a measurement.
{"formula": "Hf2Si", "space_group": "I4/mcm", "property": "shifts of the vibrations at Γ with pressure", "method": {"name": "harmonic modes at Γ, from force constants by perturbation theory in r²SCAN, in cells with 2% less and more volume, with the shape and atoms relaxed", "program": "The DFT code, with our own scripts for the modes and their slopes", "known_error": "In our only test on a metal, Sb, the slope was nearly twice the measured one, while in 14 insulators without moments, half of 62 measured slopes, all under 10 cm⁻¹ per GPa, were met within 0.4."}, "notes": ["A Grüneisen parameter is −d ln ν/d ln V, and a slope is that times the frequency over the bulk modulus, both at zero pressure and 0 K.", "In our tests, two codes' Grüneisen parameters differed by up to 0.15 for lines above 170 cm⁻¹, and mostly by up to 0.4 for those from 90 to 150, and none under 90 was compared. For a line near 90 cm⁻¹ that pressure softens fast, they were −5.9 and −4.4.", "The k-points can move a metal's low modes far: in our tests a denser mesh raised one by half in one metal, and made a large imaginary one real in another.", "The values leave out spin–orbit coupling."], "caution": "Some of these results are doubtful; see the notes after them.", "structure": {"cell": {"a": 6.556, "c": 5.171}, "sites": [["Hf", "8h", 0.1568, 0.6568, 0], ["Si", "4a", 0, 0, 0.25]], "relaxed_in": "r²SCAN", "starting_structure": "a calculated one from the Materials Project"}, "values": {"highest_mode_slope_cm-1_per_GPa": 3.2, "highest_mode_gruneisen_parameter": 1.35, "least_gruneisen_parameter_of_modes_from_50_cm-1": 1.0, "modes": [{"frequency_cm-1": 109, "symmetry": "Eg", "allowed_in": "Raman", "gruneisen_parameter": 1.8, "slope_cm-1_per_GPa": 1.4, "kinetic_energy_and_motion": "Hf 98%"}, {"frequency_cm-1": 112, "symmetry": "Eu", "allowed_in": "infrared", "gruneisen_parameter": 1.5, "slope_cm-1_per_GPa": 1.1, "kinetic_energy_and_motion": "Hf 97%"}, {"frequency_cm-1": 120, "symmetry": "B1u", "allowed_in": "neither Raman nor infrared", "gruneisen_parameter": 2.5, "slope_cm-1_per_GPa": 2.0, "kinetic_energy_and_motion": "Hf 100%"}, {"frequency_cm-1": 128, "symmetry": "A2g", "allowed_in": "neither Raman nor infrared", "gruneisen_parameter": 1.6, "slope_cm-1_per_GPa": 1.4, "kinetic_energy_and_motion": "Hf 93%"}, {"frequency_cm-1": 138, "symmetry": "B2g", "allowed_in": "Raman", "gruneisen_parameter": 1.7, "slope_cm-1_per_GPa": 1.6, "kinetic_energy_and_motion": "Hf 100%"}, {"frequency_cm-1": 150, "symmetry": "B1g", "allowed_in": "Raman", "gruneisen_parameter": 1.6, "slope_cm-1_per_GPa": 1.6, "kinetic_energy_and_motion": "Hf 100%"}, {"frequency_cm-1": 160, "symmetry": "A1g", "allowed_in": "Raman", "gruneisen_parameter": 1.0, "slope_cm-1_per_GPa": 1.1, "kinetic_energy_and_motion": "Hf 100%"}, {"frequency_cm-1": 265, "symmetry": "A2u", "allowed_in": "infrared", "gruneisen_parameter": 1.36, "slope_cm-1_per_GPa": 2.4, "kinetic_energy_and_motion": "Si 93%; stretches Hf–Si"}, {"frequency_cm-1": 334, "symmetry": "Eu", "allowed_in": "infrared", "gruneisen_parameter": 1.59, "slope_cm-1_per_GPa": 3.6, "kinetic_energy_and_motion": "Si 90%; stretches Hf–Si"}, {"frequency_cm-1": 339, "symmetry": "A2g", "allowed_in": "neither Raman nor infrared", "gruneisen_parameter": 2.23, "slope_cm-1_per_GPa": 5.1, "kinetic_energy_and_motion": "Si 93%; stretches Hf–Si"}, {"frequency_cm-1": 348, "symmetry": "Eg", "allowed_in": "Raman", "gruneisen_parameter": 1.35, "slope_cm-1_per_GPa": 3.2, "kinetic_energy_and_motion": "Si 98%; stretches Hf–Si"}], "bulk_modulus_GPa": 147, "percent_change_of_axes_for_1_percent_of_volume": {"a": 0.33, "c": 0.34}}, "ground_state": {"method": "r²SCAN", "program": "dft", "energy_above_hull_meV_per_atom": 0, "magnetic_order": "none"}, "notes_on_the_results": {"notes": ["If it's really a metal, free electrons largely hide the infrared lines.", "A separate calculation of its harmonic spectrum, by frozen waves, found no imaginary mode at its own wavevectors."]}, "run_times": {"this_property": ["r²SCAN relaxation in a fixed cell, 5 runs (6 atoms, 768 k-points): from 11 s to 26 s (both of those: 3 steps) on 16 vCPUs, summing to 94 s.", "r²SCAN DFPT Γ-point phonons with their ground state, 3 runs (6 atoms, 768 k-points): 3.3 to 7.4 min each on 16 vCPUs (AMD EPYC), summing to 16 min.", "Together these used 4.7 vCPU-hours."]}}